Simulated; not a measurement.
{"formula": "BiAuO3", "space_group": "Pnma", "property": "point defect", "of": {"defect": "O vacancy", "site": ["O", "8d", 0.1212, 0.5467, 0.6875]}, "method": {"name": "DD-RSH-CAM supercell at one k-point, with the atoms held where r²SCAN+rVV10 left them after a search in PBEsol, and corrected for its size", "program": "VASP 6.6.1, with our DFT code for the band gap and the permittivities, and pydefect 0.10.1 for the correction", "known_error": "Seven anion vacancies' levels were 0.2 eV from measured ones on average."}, "notes": ["The remaining notes are on the crystal's structure and ground state.", "In our tests on compounds of Rh, Ir, Pd, Pt or Au with oxygen or a halogen, the gap in r²SCAN+rVV10 was typically 30 to 50% narrower than HSE06's, which may itself be too wide."], "caution": "Some of these results are doubtful; see the notes after them.", "values": {"host_band_gap_eV": 2.47, "stable_charges": [1, 0], "further_charges_may_be_stable": true, "transition_levels": [{"charges": "+1/0", "above_valence_band_eV": 1.34, "below_conduction_band_eV": 1.13}]}, "structure": {"cell": {"a": 7.458, "b": 6.935, "c": 5.59}, "sites": [["Bi", "4c", 0.0915, 0.25, 0.4824], ["Au", "4a", 0, 0, 0], ["O", "4c", 0.4291, 0.25, 0.657], ["O", "8d", 0.1212, 0.5467, 0.6875]], "relaxed_in": "r²SCAN+rVV10", "starting_structure": "a calculated one from the Alexandria database"}, "ground_state": {"method": "r²SCAN+rVV10", "program": "our DFT code", "energy_above_hull_meV_per_atom": 40, "magnetic_order": "none"}, "notes_on_the_results": {"notes": ["Charges from +2 to 0 were calculated, in a supercell of 80 atoms whose images lie 11.2 Å apart. There, at one mean-value k-point, away from Γ, VASP relaxed seven defect structures with PBEsol, and then, with r²SCAN+rVV10, the best at each charge that the defect held. A relaxation stops, often at its first step in the second functional, once it is predicted to gain under 4 meV more in the first or 8 meV in the second, and that gain is counted. One that runs out of steps may have up to 50 meV left. The size correction (after Kumagai and Oba) uses a static permittivity taken as 13 to 33 by axis. In our DFT code's perturbation theory with r²SCAN a polar vibration is too near zero in frequency to fix the permittivity, and that vibration is taken as real and very soft. Of two sites it is on the one that is lowest at a charge of +2, by 0.21 eV in PBEsol. Its other charges were started only there, and on another site its levels may differ.", "VASP then ran DD-RSH-CAM on two of the defect's structures and on the perfect cell, with the atoms held. Those are the states that were stable in r²SCAN or might become so, and the hybrid hasn't tested any other charge. The valence-band top is the perfect cell's highest level, moved by r²SCAN's step from its k-point to the true top, and the gap of 2.5 eV is DD-RSH-CAM's by our DFT code. These values leave out spin–orbit coupling, which widens the ground state's gap by 0.04 eV. DD-RSH-CAM's share of exact exchange falls from 100% at short range to 14% at long range, which is the inverse of the crystal's electronic permittivity, and is half way between at 0.4 Å. Where a band edge is made of d levels whose shell isn't full, DD-RSH-CAM's gap can be far too wide: by 1 to 3 eV in the monoxides from MnO to NiO (Liu et al., 2020, J. Phys.: Condens. Matter 32, 015502). In our tests it is 0.7 eV too wide in TiO₂, whose shell is empty, and in LiCoO₂, whose cobalt has no moment, it is 6.5 eV where HSE06 gives 4.2.", "As the Fermi level rises through the gap, the defect's charge goes from +1 to 0. (+1/0) lies 1.34 eV above the valence-band top and 1.13 eV below the conduction-band bottom. No negative state was found to be stable in the gap.", "Counting from the valence-band top, the study from r²SCAN+rVV10's energies, in HSE06's gap of 2.0 eV, has (+1/0) at 0.84 eV. That puts (+1/0) 1.18 eV below HSE06's conduction-band bottom.", "At a charge of +1, with one unpaired electron and 79% of the atoms' spin on one O and one Au, its nearest Au (at first 1.99 Å away) moves about 0.1 Å inwards, and its 2 nearest Bi (at first 2.33 to 2.37 Å away) move about 0.2 Å outwards. At a charge of 0, its nearest Au (at first 1.99 Å away) moves about 0.2 Å inwards, and its 2 nearest Bi (at first 2.33 to 2.37 Å away) move about 0.15 Å outwards.", "At a charge of +1, DD-RSH-CAM leaves a force of 0.8 eV/Å, net of any in the perfect cell, on an atom, so that state might gain up to some tenths of an eV by relaxing.", "No run was made at a negative charge, since the search stops where PBEsol shows no level of the defect's own for more electrons, so such a state isn't ruled out.", "The remaining notes are on the crystal's structure and ground state.", "Another structure of this formula, one built by analogy with a form of LaAuO₃, in space group Pbcm, lies 34 meV per atom below the crystal."]}, "run_times": {"this_property": ["Our DFT code, r²SCAN DFPT permittivity and Born charges with their ground state (20 atoms, 72 k-points, further k-points of its own for the field's response): 61 s on 4 vCPUs (AMD EPYC 9R45).", "Our DFT code, RPA@r²SCAN dielectric matrix at one q-point with its ground state (20 atoms, 2 k-points, 1,206 empty bands, 150 eV screening cutoff): 49 s on 16 vCPUs (Intel Xeon).", "Our DFT code, DD-RSH-CAM single point (20 atoms, 54 k-points): 2.0 min on 16 vCPUs (Intel Xeon).", "Our DFT code, DD-RSH-CAM's screened stand-in single point with band energies (20 atoms, 54 k-points, bands at 4 k-points): 6.0 min on 16 vCPUs (Intel Xeon).", "Our DFT code, r²SCAN single point, 2 runs (20 atoms): 10 s (36 k-points) and 22 s (144 k-points) on 4 vCPUs.", "Our DFT code, r²SCAN single point with band energies, 5 runs (20 atoms): from 21 s (36 k-points, bands at 73 k-points) to 46 s (36 k-points, bands at 47 k-points) on 4 vCPUs (Intel Xeon), summing to 2.5 min.", "Our DFT code, HSE06 single point with band energies (20 atoms, 54 k-points, bands at 4 k-points): 89 s on 16 vCPUs (AMD EPYC).", "Our DFT code, r²SCAN DFPT Γ-point phonons, permittivity and Born charges with their ground state (20 atoms, 72 k-points, further k-points of its own for the field's response): 7 s on one H100 GPU.", "pydefect, finite-size charge corrections, 8 runs: 2 to 3 s each on 4 vCPUs (AMD EPYC), summing to 22 s.", "Its runs, timed or not, include those on the perfect crystal, and the semilocal search for the defect's structures."]}}